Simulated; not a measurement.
{"formula": "BaMg4Ge2", "space_group": "P4_2/mnm", "property": "Bader charges", "method": {"name": "r²SCAN, with Bader's analysis of the density", "program": "our DFT code", "known_error": "In our tests on over 100 crystals, our DFT code's and VASP's mean charges of an element differed by 0.01 e in the median, and by about 0.3 e at most, in perchlorates, where our DFT code's match a calculation with all the electrons."}, "notes": ["A Bader charge is not an oxidation state: in a salt it's usually smaller, and in an alloy it also counts how the atoms share the space.", "Our own script averages the atoms' charges, and gives any maximum of the density on a bond between two like atoms of a non-metal or metalloid to those atoms.", "Electrons between the atoms, as in an electride, count as an atom's unless the density has a maximum there."], "structure": {"cell": {"a": 8.763, "c": 4.414}, "sites": [["Ba", "2a", 0, 0, 0], ["Mg", "8i", 0.164, 0.5864, 0], ["Ge", "4f", 0.2826, 0.2826, 0]], "relaxed_in": "r²SCAN", "starting_structure": "a calculated one from the Alexandria database"}, "values": {"mean_charges_e": {"Ba": 1.19, "Mg": 1.13, "Ge": -2.85}, "mean_basin_volumes_Å3": {"Ba": 28.1, "Mg": 11.7, "Ge": 47.4}}, "ground_state": {"method": "r²SCAN", "program": "our DFT code", "energy_above_hull_meV_per_atom": 51, "magnetic_order": "none"}, "run_times": {"this_property": ["Our DFT code, r²SCAN single point with Bader charges (14 atoms, 252 k-points): 39 s on 4 vCPUs (AMD EPYC)."]}}